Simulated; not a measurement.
{"formula": "Ba2B6O9(OH)4", "space_group": "P2_1", "property": "formation and cohesive energy", "units": {"formation energy": "eV per atom", "cohesive energy": "eV per atom"}, "notes": ["The measured volume is a single paper's, mostly at room temperature, and other papers' can differ from it by 1 or 2%.", "These energies are for 0 K, without zero-point motion, and without spin–orbit coupling unless their method names it.", "The starting structure is a measured one from the Crystallography Open Database, with 50 atoms in the primitive cell.", "A method without structure_from relaxed the crystal itself. Its time sums all of its runs on this crystal, with any search of magnetic orders. A method with structure_from starts from that ground state, whose runs its time leaves out, and so does one with relaxed_again_from, which then relaxes the crystal by its own method. Runs on elements and free atoms, which many crystals share, are mostly left out too. Machines differ, so like runs' times can differ severalfold. K-points are counted before symmetry."], "calculated": {"the local density approximation": [{"method": "LDA", "program": "our DFT code", "notes": ["Its PAW files were made for PBE, and in tests two programs' LDA formation energies typically differed by 0.01 eV per atom, and by 0.02 in oxides."], "values": {"formation energy": -2.594}, "volume_above_measured_percent": -5.3, "vCPU_hours": 0.84, "longest_run": "Our DFT code, LDA single point with band energies (50 atoms, 24 k-points, bands at 5 k-points): 84 s on 4 vCPUs (Intel Xeon)"}], "GGAs": [{"method": "BLYP", "program": "our DFT code", "values": {"formation energy": -2.322}, "volume_above_measured_percent": 8.5, "vCPU_hours": 0.64, "longest_run": "Our DFT code, BLYP single point (50 atoms, 72 k-points): 35 s on 16 vCPUs (Intel Xeon)"}, {"method": "PBE", "program": "VASP 6.6.1", "values": {"formation energy": -2.264}, "volume_above_measured_percent": 4.3}, {"method": "PBE", "program": "our DFT code", "values": {"formation energy": -2.265}, "volume_above_measured_percent": 4.4, "vCPU_hours": 0.82, "longest_run": "Our DFT code, PBE relaxation (50 atoms, 12 k-points, 8 steps): 44 s on 16 vCPUs (AMD EPYC)"}, {"method": "PBEsol", "program": "our DFT code", "values": {"formation energy": -2.355}, "volume_above_measured_percent": -1.0, "vCPU_hours": 0.87, "longest_run": "Our DFT code, PBEsol single point with band energies (50 atoms, 24 k-points, bands at 5 k-points): 83 s on 4 vCPUs (Intel Xeon)"}, {"method": "PBEsol", "program": "VASP 6.6.1", "values": {"formation energy": -2.355}, "volume_above_measured_percent": -0.9}, {"method": "revPBE", "program": "our DFT code", "values": {"formation energy": -2.133}, "volume_above_measured_percent": 9.0, "vCPU_hours": 0.77, "longest_run": "Our DFT code, revPBE relaxation (50 atoms, 24 k-points, 9 steps): 32 s on 16 vCPUs (AMD EPYC)"}, {"method": "RPBE", "program": "our DFT code", "values": {"formation energy": -2.125}, "volume_above_measured_percent": 10.5, "vCPU_hours": 0.94, "longest_run": "Our DFT code, RPBE single point with band energies (50 atoms, 24 k-points, bands at 68 k-points): 77 s on 16 vCPUs (Intel Xeon)"}], "GGAs with dispersion forces": [{"method": "BEEF-vdW", "program": "VASP 6.6.1", "values": {"formation energy": -2.249}, "volume_above_measured_percent": 5.9}, {"method": "optB86b-vdW", "program": "VASP 6.6.1", "values": {"formation energy": -2.389}, "volume_above_measured_percent": 0.1}, {"method": "optB88-vdW", "program": "VASP 6.6.1", "values": {"formation energy": -2.443}, "volume_above_measured_percent": 0.8}, {"method": "PBE+D3", "program": "our DFT code", "values": {"formation energy": -2.316}, "volume_above_measured_percent": 1.0, "vCPU_hours": 0.78, "longest_run": "Our DFT code, PBE+D3 single point with band energies (50 atoms, 24 k-points, bands at 5 k-points): 89 s on 4 vCPUs (Intel Xeon)"}, {"method": "rev-vdW-DF2", "program": "VASP 6.6.1", "values": {"formation energy": -2.381}, "volume_above_measured_percent": 0.4}, {"method": "revPBE+D3", "program": "our DFT code", "values": {"formation energy": -2.231}, "volume_above_measured_percent": 1.8, "vCPU_hours": 0.68, "longest_run": "Our DFT code, revPBE+D3 relaxation (50 atoms, 12 k-points, 8 steps): 41 s on 16 vCPUs (AMD EPYC)"}, {"method": "rVV10", "program": "VASP 6.6.1", "values": {"formation energy": -2.379}, "volume_above_measured_percent": 1.9}, {"method": "vdW-DF-cx", "program": "VASP 6.6.1", "values": {"formation energy": -2.35}, "volume_above_measured_percent": -0.5}, {"method": "vdW-DF2", "program": "VASP 6.6.1", "values": {"formation energy": -2.417}, "volume_above_measured_percent": 6.8}, {"method": "vdW-DF3-opt2", "program": "VASP 6.6.1", "values": {"formation energy": -2.412}, "volume_above_measured_percent": -0.4}], "meta-GGAs": [{"method": "LAK", "program": "VASP 6.6.1", "values": {"formation energy": -2.418}, "volume_above_measured_percent": 2.2}, {"method": "MS2", "program": "VASP 6.6.1", "values": {"formation energy": -2.317}, "volume_above_measured_percent": 0.8}, {"method": "revTPSS", "program": "VASP 6.6.1", "notes": ["In our tests this functional took one or more elements, which it isn't run on, to energies that seem too low by over 0.1 eV per atom. A compound could do the same."], "values": {"formation energy": -2.237}, "volume_above_measured_percent": 1.7}, {"method": "r²SCAN", "program": "our DFT code", "values": {"formation energy": -2.437, "cohesive energy": 5.94}, "volume_above_measured_percent": 0.7, "vCPU_hours": 0.97, "longest_run": "Our DFT code, r²SCAN single point (50 atoms, 90 k-points): 82 s on 16 vCPUs (Intel Xeon)"}, {"method": "r²SCAN", "program": "VASP 6.6.1", "values": {"formation energy": -2.429, "cohesive energy": 5.9}, "volume_above_measured_percent": 0.7}, {"method": "r²SCAN", "program": "ABINIT 10.8.3", "notes": ["With this program's PAW files, the formation energies of some oxides, nitrides and fluorides lay 0.04 to 0.07 eV per atom from another program's in tests."], "values": {"formation energy": -2.42}, "volume_above_measured_percent": 1.3}, {"method": "r²SCAN+D3", "program": "our DFT code", "values": {"formation energy": -2.462}, "volume_above_measured_percent": -0.7, "vCPU_hours": 1.5, "longest_run": "Our DFT code, r²SCAN+D3 single point (50 atoms, 24 k-points, spin-polarised): 91 s on 16 vCPUs (Intel Xeon)"}, {"method": "r²SCAN+D4", "program": "our DFT code", "values": {"formation energy": -2.461}, "volume_above_measured_percent": -0.5, "vCPU_hours": 1.1, "longest_run": "Our DFT code, r²SCAN+D4 relaxation (50 atoms, 24 k-points, 9 steps): 58 s on 16 vCPUs (Intel Xeon)"}, {"method": "r²SCAN+rVV10", "program": "our DFT code", "values": {"formation energy": -2.479, "cohesive energy": 6.02}, "volume_above_measured_percent": -1.2, "vCPU_hours": 0.99, "longest_run": "Our DFT code, r²SCAN+rVV10 relaxation (50 atoms, 24 k-points, 8 steps): 40 s on 16 vCPUs (Intel Xeon)"}, {"method": "SCAN", "program": "VASP 6.6.1", "values": {"formation energy": -2.463}, "volume_above_measured_percent": 0.0}], "hybrid functionals": [{"method": "B3LYP", "program": "our DFT code", "values": {"formation energy": -2.444}, "volume_above_measured_percent": 5.0, "vCPU_hours": 1.8, "longest_run": "Our DFT code, r²SCAN single point (50 atoms, 90 k-points): 82 s on 16 vCPUs (Intel Xeon)"}, {"method": "HSE06", "program": "our DFT code", "values": {"formation energy": -2.368}, "volume_above_measured_percent": 1.7, "vCPU_hours": 1.8, "longest_run": "Our DFT code, r²SCAN single point (50 atoms, 90 k-points): 82 s on 16 vCPUs (Intel Xeon)"}, {"method": "HSE06", "program": "VASP 6.6.1", "values": {"formation energy": -2.368}, "volume_above_measured_percent": 1.6}, {"method": "HSE06+D3", "program": "our DFT code", "values": {"formation energy": -2.421}, "volume_above_measured_percent": -1.7, "vCPU_hours": 1.4, "longest_run": "Our DFT code, HSE06+D3 relaxation (50 atoms, 8 k-points, 6 steps): 47 s on 16 vCPUs (AMD EPYC)"}, {"method": "HSEsol", "program": "our DFT code", "values": {"formation energy": -2.447}, "volume_above_measured_percent": -2.1, "vCPU_hours": 4.8, "longest_run": "Our DFT code, HSEsol relaxation (50 atoms, 8 k-points, 8 steps): 9.8 min on 16 vCPUs (AMD EPYC)"}, {"method": "PBE0", "program": "our DFT code", "values": {"formation energy": -2.373}, "volume_above_measured_percent": 1.5, "vCPU_hours": 1.9, "longest_run": "Our DFT code, r²SCAN single point (50 atoms, 90 k-points): 82 s on 16 vCPUs (Intel Xeon)"}, {"method": "r²SCAN0", "program": "our DFT code", "values": {"formation energy": -2.49}, "volume_above_measured_percent": -0.6, "vCPU_hours": 2.4, "longest_run": "Our DFT code, r²SCAN0 relaxation (50 atoms, 8 k-points, 7 steps): 2.0 min on 16 vCPUs (Intel Xeon)"}, {"method": "r²SCANh", "program": "our DFT code", "values": {"formation energy": -2.459}, "volume_above_measured_percent": 0.1, "vCPU_hours": 1.9, "longest_run": "Our DFT code, r²SCAN single point (50 atoms, 90 k-points): 82 s on 16 vCPUs (Intel Xeon)"}]}, "without_a_value": [{"methods": ["AM05 in VASP"], "why": "It ran, and gave no value of this that we count. Its report says: Elemental O couldn't be calculated in AM05, so there is no formation energy."}, {"methods": ["r²SCAN-L in VASP"], "why": "Our set-up doesn't run it."}, {"methods": ["OFR2 in VASP"], "why": "Our set-up doesn't run it."}]}